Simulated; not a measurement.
{"formula": "TeSeF", "space_group": "P-1", "property": "band gap", "method": {"name": "HSE06, without phonons or spin–orbit coupling, but for the values that name the coupling", "program": "dft", "known_error": "In our tests HSE06 closed several narrow gaps, of up to 0.3 eV, and an optical one of 0.75 eV. A zero can also be false where the real crystal has a lower symmetry."}, "notes": ["The calculation keeps the crystal's symmetry, so it could miss a gap that needs orbitals or charges to order, or atoms to pair."], "caution": "The crystal's structure or ground state is in some doubt; see the notes after the results.", "structure": {"cell": {"a": 3.737, "b": 6.047, "c": 7.092, "alpha": 109.96, "beta": 103.79, "gamma": 107.13}, "sites": [["Te", "2i", 0.181, 0.0879, 0.2563], ["Se", "2i", 0.5291, 0.2495, 0.7738], ["F", "2i", 0.2758, 0.6605, 0.735]], "relaxed_in": "r²SCAN+rVV10", "starting_structure": "a calculated one from the Alexandria database"}, "values": {"band_gap_eV": 0.0, "band_gap_with_spin_orbit_eV": 0.0}, "ground_state": {"method": "r²SCAN+rVV10", "program": "dft", "energy_above_hull_meV_per_atom": 126, "band_gap_eV": 0.0, "band_gap_with_spin_orbit_eV": 0.0, "magnetic_order": "none"}, "notes_on_the_results": {"notes": ["The valence and conduction bands overlap, by at least 0.06 eV.", "When HSE06 is made self-consistent with spin–orbit coupling, any gap is still under 0.05 eV.", "The remaining notes are on the crystal's structure and ground state.", "The ground state's bands, in r²SCAN+rVV10, touch or overlap only slightly, and that functional can close a real gap."]}, "run_times": {"this_property": ["HSE06 single point with band energies (6 atoms, 128 k-points, bands at 10 k-points): 17 s on 16 vCPUs (AMD EPYC).", "HSE06+SOC single point with band energies (6 atoms, 128 k-points, bands at 2 k-points): 2.5 min on 16 vCPUs (AMD EPYC).", "Together these used 44 vCPU-minutes."]}}